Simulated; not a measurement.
{"formula": "TlAuBr2", "space_group": "C2/m", "property": "Bader charges", "method": {"name": "r²SCAN+rVV10, with Bader's analysis of the density", "program": "our DFT code", "known_error": "In our tests on over 100 crystals, our DFT code's and VASP's mean charges of an element differed by 0.01 e in the median, and by about 0.3 e at most, in perchlorates, where our DFT code's match a calculation with all the electrons."}, "notes": ["A Bader charge is not an oxidation state: in a salt it's usually smaller, and in an alloy it also counts how the atoms share the space.", "Our own script averages the atoms' charges, and gives any maximum of the density on a bond between two like atoms of a non-metal or metalloid to those atoms.", "The values leave out spin–orbit coupling.", "The remaining notes are on the crystal's structure and ground state.", "In our tests on compounds of Rh, Ir, Pd, Pt or Au with oxygen or a halogen, the gap in r²SCAN+rVV10 was typically 30 to 50% narrower than HSE06's, which may itself be too wide.", "With spin–orbit coupling a gap in r²SCAN+rVV10 is usually too narrow, so it needn't be nearer the real one than the gap without."], "caution": "The crystal's structure or ground state is in some doubt; see the notes after the results.", "structure": {"cell": {"a": 5.878, "b": 5.895, "c": 7.206, "beta": 107.4}, "sites": [["Tl", "2a", 0, 0, 0], ["Au", "2c", 0, 0, 0.5], ["Br", "4i", 0.3889, 0, 0.7403]], "relaxed_in": "r²SCAN+rVV10", "starting_structure": "a calculated one from the Alexandria database"}, "values": {"mean_charges_e": {"Tl": 0.68, "Au": 0.2, "Br": -0.44}, "mean_basin_volumes_Å3": {"Tl": 29.6, "Au": 27.4, "Br": 31.1}}, "ground_state": {"method": "r²SCAN+rVV10", "program": "our DFT code", "energy_above_hull_meV_per_atom": 82, "magnetic_order": "none"}, "notes_on_the_results": {"notes": ["The remaining notes are on the crystal's structure and ground state.", "The crystal's relaxation moved far from the starting structure."]}, "run_times": {"this_property": ["Our DFT code, r²SCAN+rVV10 single point with Bader charges (4 atoms, 405 k-points): 18 s on 4 vCPUs (Intel Xeon)."]}}